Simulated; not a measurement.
{"formula": "C12H16Cl2CuN4O4", "space_group": "P2_1/c", "property": "relaxed structure and formation energy", "method": {"name": "r²SCAN+rVV10", "program": "dft", "known_error": "On molecular and organic crystals with hydrogen in our tests, none with a Hubbard U, it put 14 formation energies 0.1 eV per atom below their measured enthalpies, and made volumes 5% too small, on average. Its competing phases and elements may have used any of our builds. Put on one zero, their energies agreed within 0.13 meV per atom in nine of ten, but about one magnetic run in fifty ended in another state."}, "notes": ["The hull is built from a list of measured and predicted phases of these elements, in the same method. Most of those were relaxed by a learned potential and then loosely by DFT, which in a few left the potential's cell as it was.", "In our tests the cohesive energies of 22 transition metals missed by 0.4 eV per atom on average, and a compound carries its elements' errors in proportion.", "The formation energy leaves out zero-point energy, which matters with so much hydrogen, and in our tests those of compounds rich in N–H bonds lay 0.06 to 0.19 eV per atom below their measured enthalpies.", "The cohesive energy is relative to free atoms, and not to free molecules.", "An organic compound can lie far above the hull and still keep, since its bonds change only over high barriers.", "The groups are judged by their atoms' distances, and leave out bonds to metals.", "A label such as N1 counts that element's sites, in the structure's order.", "The formation energy is relative to N₂ molecules, H₂ molecules, fcc Cu, graphite, O₂ molecules and Cl₂ molecules.", "Our list of phases has no other structure of this formula, so none was compared.", "r²SCAN binds monovalent Cu in oxides too weakly against divalent Cu and the metal, by about 0.1 eV for each Cu atom in our test against measurement. So it makes Cu₂O unstable against CuO and Cu, though the real one is stable.", "Without a U, the gap in r²SCAN+rVV10 of a compound with moments on an open d shell can be several times too narrow.", "r²SCAN+rVV10 can choose the wrong magnetic order, or give one to a crystal that really has none."], "caution": "Some of these results are doubtful; see the notes after them.", "values": {"formation_energy_eV_per_atom": -0.394, "energy_above_hull_meV_per_atom": 174, "cohesive_energy_eV_per_atom": 4.68, "band_gap_eV": 1.77, "gap_is_direct": true, "least_direct_gap_eV": 1.77, "density_g_per_cm3": 1.8, "volume_Å3_per_atom": 9.83, "magnetic_order": "ferromagnetic", "kind_of_order_is_decided_in_this_method": false, "net_moment_μB_per_formula_unit": 1.0, "covalent_groups_of_non_metals_per_formula_unit": {"C6H6N2O": 2, "H2O": 2}, "dimensions_of_bonding": 0, "is_polar": false, "nearest_neighbours_Å": {"H–O": 0.97, "N–H": 1.02, "H–C": 1.08, "C–O": 1.26, "N–C": 1.32, "N–Cu": 1.94, "H–Cl": 2.21}, "neighbours": {"N1": "2 C at 1.33 and 1.34 Å (120° apart) and 1 Cu at 1.94 Å", "N2": "2 H at 1.02 Å (118° apart) and 1 C at 1.32 Å", "H1": "1 O at 0.98 Å, facing 1 Cl at 2.21 Å (O–H···Cl 164°)", "H2": "1 O at 0.97 Å, facing 1 Cl at 2.27 Å (O–H···Cl 168°)", "H3, H5, H7 and H8": "1 C at 1.08 Å", "H4 and H6": "1 N at 1.02 Å, facing 1 Cl at 2.22 to 2.24 Å (N–H···Cl 164 to 175°)", "Cu": "2 N at 1.94 Å and 4 O (2 at 1.98 and 2 at 2.39 Å) [CuN₂O₄ octahedron, uneven bonds, angles 83 to 97°]", "C1": "1 N at 1.34 Å and 2 C at 1.38 and 1.49 Å", "C2": "1 O at 1.26 Å, 1 N at 1.32 Å (O–C–N 122°) and 1 C at 1.49 Å", "C3, C4 and C6": "1 H at 1.08 Å and 2 C at 1.38 to 1.39 Å (C–C–C 118 to 119°)", "C5": "1 H at 1.08 Å, 1 N at 1.33 Å and 1 C at 1.39 Å (N–C–C 121°)", "O1": "2 H at 0.97 and 0.98 Å (108° apart) and 1 Cu at 2.39 Å", "O2": "1 C at 1.26 Å and 1 Cu at 1.98 Å (C–O–Cu 113°)", "Cl": "4 H at 2.21 to 2.27 Å"}, "lowest_mixture_of_other_formulas": [{"formula": "NH4Cl", "space_group": "P-43m", "share_of_atoms": 0.308, "formation_energy_eV_per_atom": -0.706, "structure_is_from": "the Materials Project"}, {"formula": "C", "share_of_atoms": 0.269}, {"formula": "NH4HCO3", "space_group": "Pccn", "share_of_atoms": 0.256, "formation_energy_eV_per_atom": -0.965, "structure_is_from": "the Materials Project"}, {"formula": "NH4CH2O2N", "space_group": "Ibam", "share_of_atoms": 0.141, "formation_energy_eV_per_atom": -0.731, "structure_is_from": "the Materials Project"}, {"formula": "Cu", "share_of_atoms": 0.026}], "energy_above_that_mixture_meV_per_atom": 174}, "structure": {"cell": {"a": 6.162, "b": 9.989, "c": 13.409, "beta": 111.77}, "sites": [["N", "4e", 0.214, 0.1403, 0.0785], ["N", "4e", 0.2717, 0.635, 1.0002], ["H", "4e", 0.0045, 0.0105, 0.7814], ["H", "4e", 0.1166, 0.1459, 0.838], ["H", "4e", 0.1463, 0.0389, 0.6379], ["H", "4e", 0.2124, 0.5508, 0.9552], ["H", "4e", 0.2356, 0.7162, 0.2669], ["H", "4e", 0.4455, 0.6398, 0.0479], ["H", "4e", 0.4263, 0.5649, 0.7603], ["H", "4e", 0.4797, 0.5318, 0.3772], ["Cu", "2a", 0, 0, 0], ["C", "4e", 0.1092, 0.2421, 0.5802], ["C", "4e", 0.1439, 0.744, 0.9888], ["C", "4e", 0.2328, 0.1334, 0.6376], ["C", "4e", 0.4216, 0.7312, 0.3095], ["C", "4e", 0.4435, 0.127, 0.1304], ["C", "4e", 0.4713, 0.1479, 0.6945], ["O", "4e", 0.1044, 0.0503, 0.8494], ["O", "4e", 0.2292, 0.649, 0.5366], ["Cl", "4e", 0.1765, 0.1297, 0.3506]], "relaxed_in": "r²SCAN+rVV10", "before_relaxation": {"source": "a measured one from the Crystallography Open Database", "space_group": "P2_1/c", "cell": {"a": 6.298, "b": 10.06, "c": 13.946, "beta": 113.48}, "sites": [["N", "4e", 0.2125, 0.1411, 0.0789], ["N", "4e", 0.2743, 0.6416, 0.9985], ["H", "4e", 0.025, 0.024, 0.806], ["H", "4e", 0.105, 0.126, 0.845], ["H", "4e", 0.155, 0.064, 0.633], ["H", "4e", 0.231, 0.573, 0.959], ["H", "4e", 0.272, 0.72, 0.275], ["H", "4e", 0.405, 0.646, 0.037], ["H", "4e", 0.449, 0.579, 0.772], ["H", "4e", 0.489, 0.553, 0.375], ["Cu", "2a", 0, 0, 0], ["C", "4e", 0.1076, 0.2429, 0.5796], ["C", "4e", 0.1463, 0.7473, 0.9884], ["C", "4e", 0.2281, 0.135, 0.6354], ["C", "4e", 0.4279, 0.7339, 0.3098], ["C", "4e", 0.4411, 0.1303, 0.1317], ["C", "4e", 0.4642, 0.1476, 0.6918], ["O", "4e", 0.092, 0.0528, 0.8518], ["O", "4e", 0.2285, 0.6466, 0.5349], ["Cl", "4e", 0.1729, 0.1261, 0.3524]]}}, "measured": ["Measured at an unlisted temperature: a = 6.298 Å, b = 10.060 Å, c = 13.946 Å and β = 113.48° (Acta Crystallographica C, 1997; COD 2005998). The relaxed volume is 5.4% smaller. In the measured cell, the relaxed fractional coordinates put every atom but H within 0.10 Å of its measured place, and every H within 0.35 Å. A measured place of H is often rough, above all where it was found with X-rays, which hardly see H and put it too near the atom that it is bonded to."], "notes_on_the_results": {"notes": ["DFT reaches this structure both by itself and after a learned potential has taken the relaxation's first steps. No distortion of lower symmetry was looked for, except any that an order of spins or orbitals brings, so the crystal may be unstable against one.", "The lowest orders that were compared lie within 1 meV per magnetic atom of each other, so in this method the crystal would order only below about 10 K, if at all, unless other pairs of spins couple more strongly.", "Its volume ends 5% smaller than in the measured structure from which it began. The calculation leaves out thermal and zero-point expansion.", "The strongest bonds, judged by their lengths, form separate CuC₁₂O₄N₄H₁₆ groups and single Cl atoms, and the shortest contact between those is H–Cl at 2.21 Å. Between atoms other than H it is O–Cl at 3.16 Å.", "The magnetic order is undecided, since the lowest states are too close to rank with confidence.", "The band gap is direct, at Γ. Both edges of the gap belong to the minority spin. The conduction bands are as low at the zone-boundary point k = (0.5, 0, 0), to within 0.01 eV. Here k is in the reciprocal axes of the conventional cell."]}, "run_times": {"relaxation_and_ground_state": ["The learned potential PET-MAD, first guess at the structure, which DFT may not use (78 atoms): 35 s on 4 vCPUs (Intel Xeon).", "r²SCAN+rVV10 single point, 10 runs: from 6 s (78 atoms, 8 k-points, spin-polarised, light settings) to 46 s (156 atoms, 6 k-points, spin-polarised, light settings) on 16 vCPUs, summing to 3.3 min.", "r²SCAN+rVV10 relaxation, 4 runs (78 atoms, spin-polarised): from 26 s (12 k-points, 10 steps) to 60 s (60 k-points, 2 steps) on 16 vCPUs, summing to 2.6 min.", "r²SCAN+rVV10 single point with band energies, 2 runs (78 atoms, 60 k-points, spin-polarised): 85 s (bands at 30 k-points) and 94 s (bands at 64 k-points) on 16 vCPUs (Intel Xeon).", "Together these used 2.4 vCPU-hours."]}}